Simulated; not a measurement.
{"formula": "Mg3SnTe4", "space_group": "I-42m", "property": "band gap under pressure", "method": {"name": "r²SCAN+rVV10, from cells of slightly less and more volume with the shape and atoms relaxed, at 0 K", "program": "dft", "known_error": "In our tests of r²SCAN on nine mostly stiff crystals without moments, the gap's dE/d ln V was on average 1.0 eV from the measured one and its dE/dP 7 meV per GPa, though a soft crystal's error per GPa can be many times that."}, "notes": ["The slopes leave out spin–orbit coupling, which can change them.", "The remaining notes are on the crystal's structure and ground state.", "Without spin–orbit coupling, a narrow gap in r²SCAN+rVV10 of a compound of Sb, Te, Hg or Tl can be too wide as well as too narrow."], "caution": "Some of these results are doubtful; see the notes after them.", "structure": {"cell": {"a": 6.629, "c": 13.143}, "sites": [["Mg", "2a", 0, 0, 0], ["Mg", "4d", 0, 0.5, 0.25], ["Sn", "2b", 0, 0, 0.5], ["Te", "8i", 0.2301, 0.2301, 0.1338]], "relaxed_in": "r²SCAN+rVV10", "starting_structure": "a calculated one from the Alexandria database"}, "values": {"gap_slope_with_pressure_meV_per_GPa": -86.3, "gap_slope_with_log_volume_eV": 3.05, "least_direct_gap_slope_with_log_volume_eV": 1.5, "hydrostatic_bulk_modulus_GPa": 35.3}, "ground_state": {"method": "r²SCAN+rVV10", "program": "dft", "energy_above_hull_meV_per_atom": 121, "band_gap_eV": 1.1, "band_gap_with_spin_orbit_eV": 1.08, "magnetic_order": "none"}, "notes_on_the_results": {"notes": ["With 2% less and more volume (steps of 0.02 in ln V), and the shape and atoms relaxed, the pressure changes by +0.74 and −0.68 GPa, which is a bulk modulus of 35.3 GPa. Each 1% of volume changes a by 0.32% and c by 0.37%.", "The r²SCAN+rVV10 gap changes by −62 meV when squeezed and by +60 meV when stretched, so dE/d ln V is 3.05 eV and dE/dP is −86.3 meV per GPa.", "The least direct gap changes by −31 meV when squeezed and by +29 meV when stretched, so its dE/d ln V is 1.50 eV and its dE/dP is −42.5 meV per GPa.", "In this method a strain lowers the structure's energy, so it is mechanically unstable, and these results are for it with its symmetry kept."]}, "run_times": {"this_property": ["r²SCAN+rVV10 relaxation in a fixed cell, 5 runs (8 atoms, 147 k-points): from 8 s (1 step) to 17 s (3 steps) on 16 vCPUs (Intel Xeon), summing to 54 s.", "r²SCAN+rVV10 single point with band energies, 3 runs (8 atoms, 32 k-points, bands at 33 k-points): 21 to 25 s each on 4 vCPUs (Intel Xeon), summing to 70 s.", "Together these used 19 vCPU-minutes."]}}